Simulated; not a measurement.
{"formula": "Cu4BiP10", "space_group": "R3m", "property": "Bader charges", "method": {"name": "r²SCAN, with Bader's analysis of the density", "program": "our DFT code", "known_error": "In our tests on over 100 crystals, our DFT code's and VASP's mean charges of an element differed by 0.01 e in the median, and by about 0.3 e at most, in perchlorates, where our DFT code's match a calculation with all the electrons."}, "notes": ["Sites are numbered by element in the order of the structure's list, and are given only where an element's atoms differ by 0.05 e or more.", "A Bader charge is not an oxidation state: in a salt it's usually smaller, and in an alloy it also counts how the atoms share the space.", "Our own script averages the atoms' charges, and gives any maximum of the density on a bond between two like atoms of a non-metal or metalloid to those atoms.", "Electrons between the atoms, as in an electride, count as an atom's unless the density has a maximum there.", "The values leave out spin–orbit coupling."], "structure": {"cell": {"a": 7.329, "c": 17.776}, "sites": [["Cu", "3a", 0, 0, 0], ["Cu", "9b", 0.1531, 0.8469, 0.2082], ["Bi", "3a", 0, 0, 0.4432], ["P", "3a", 0, 0, 0.8729], ["P", "9b", 0.1618, 0.8382, 0.8306], ["P", "9b", 0.1636, 0.8364, 0.7075], ["P", "9b", 0.171, 0.829, 0.3329]], "relaxed_in": "r²SCAN", "starting_structure": "a calculated one, made by putting other elements into a structure from the Materials Project or the Crystallography Open Database and relaxing it with the learned potential PET-OMat"}, "values": {"mean_charges_e": {"Cu": 0.23, "Bi": 0.6, "P": -0.15}, "charges_of_unlike_sites_e": {"Cu1": 0.3, "Cu2": 0.2, "P1": -0.08, "P2": -0.19, "P3": -0.09, "P4": -0.19}, "mean_basin_volumes_Å3": {"Cu": 15.2, "Bi": 27.0, "P": 18.8}}, "ground_state": {"method": "r²SCAN", "program": "our DFT code", "energy_above_hull_meV_per_atom": 23, "magnetic_order": "none"}, "run_times": {"this_property": ["Our DFT code, r²SCAN single point with Bader charges (15 atoms, 7×7×7 k-mesh): 16 s on 16 vCPUs (AMD EPYC)."]}}